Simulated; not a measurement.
{"formula": "MgFeRh2C", "space_group": "P4/mmm", "property": "plasma frequency and Fermi velocity", "method": {"name": "r²SCAN", "program": "The DFT code and BoltzTraP2 26.3.1", "known_error": "In our tests on 28 metals, its plasma frequencies missed the measured ones by 13% in the median and were mostly too high, most of all in the magnets Fe and FeSn, at 1.7 and 2.6 times the measured."}, "notes": ["BoltzTraP2 interpolated the bands from 405 irreducible k-points. The sums over the Fermi surface are at 300 K, without spin–orbit coupling. The plasma frequency is Drude's, unscreened. All electrons are taken to have one mean free path λ, which isn't calculated. Correlations that make electrons heavier are left out.", "These are the figures of the magnetic order that is given, and can change much with that order.", "The remaining notes are on the crystal's structure and ground state.", "r²SCAN puts the magnetic metals Cr, Fe and Co too low in energy beside many of their compounds, so one that has been made can seem unstable, most of all where that element is among its competing phases.", "r²SCAN can give a metal moments that are too large, or that the real one lacks, and can choose the wrong order."], "values": {"plasma_frequency_eV": 2.45, "rms_fermi_velocity_1e5_m_per_s": 1.78, "resistivity_times_mean_free_path_1e-16_ohm_m2": 17.5, "lowest_plasma_frequency_eV": 2.1, "highest_plasma_frequency_eV": 3.02, "resistivity_times_mean_free_path_along_best_axis_1e-16_ohm_m2": 11.1, "resistivity_times_mean_free_path_along_worst_axis_1e-16_ohm_m2": 24.7}, "structure": {"cell": {"a": 4.067, "c": 3.847}, "sites": [["Mg", "1a", 0, 0, 0], ["Fe", "1c", 0.5, 0.5, 0], ["Rh", "2e", 0, 0.5, 0.5], ["C", "1d", 0.5, 0.5, 0.5]], "relaxed_in": "r²SCAN", "starting_structure": "a calculated one from the Alexandria database"}, "ground_state": {"method": "r²SCAN", "program": "dft", "energy_above_hull_meV_per_atom": 147, "magnetic_order": "antiferromagnetic"}, "notes_on_the_results": {"notes": ["The plasma frequency is 2.10 eV in the ab plane and 3.02 along c, with a root mean square of 2.45. On their own k-mesh, these sums have 0.92 states per eV and atom at the Fermi level.", "The resistivity times λ is 24.7 × 10⁻¹⁶ Ω m² in the ab plane and 11.1 along c, with a harmonic mean of 17.5."]}, "run_times": {"this_property": ["r²SCAN single point with band energies, 5 runs (10 atoms, 648 k-points, spin-polarised): from 12 s (bands at 70 k-points) to 25 s (bands at 320 k-points) on 16 vCPUs (AMD EPYC), summing to 99 s.", "BoltzTraP2, band interpolation and Boltzmann transport, 3 runs (10 atoms, 10 bands): from 5 s (70 irreducible k-points) to 5 s (405 irreducible k-points) on 4 vCPUs (Intel Xeon), summing to 15 s.", "Together these used 27 vCPU-minutes."]}}